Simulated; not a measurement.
{"material": "amorphous SiO₂/largely crystalline HfO₂ with an oxide layer of 75% Dy and 25% La", "family": "dipole layers between amorphous silica and largely crystalline hafnia", "design": {"dopant": "La", "codopant": "Dy", "share": 75}, "added_cations_1e14_per_cm2": {"Dy": 5.44, "La": 1.81}, "method": "Learned potentials made this structure. NEP89 quenched the two films, and PET-MAD relaxed them, and then, with every mass set to 25 u, melted the middle of the stack at 5000 K, held it at 3200 K for 4.5 ps, cooled it to 1400 K in 9 ps and then to 100 K, and relaxed it. r²SCAN in our DFT code at 500 eV (PAW, Γ point, dipole correction) then relaxed it for up to 12 steps, towards 0.12 eV/Å. Atoms tagged 0 stayed where the potentials put them, and those tagged 2 moved as one body. The undoped stacks' and crystalline oxides' values were calculated beforehand in our DFT code, with the same PAW files. A threshold shift is the vacuum step of a blank, which is the same stack with a layer of HfO₂, less this stack's. The learned potential is poor for open 4f shells, so it melted Y in place of Dy, and only the DFT relaxation tells the two apart. There Dy is trivalent, with its 4f electrons held in the core, so their levels are left out of the gap.", "check_against_measurements": "This method missed its check: for six elements, differences between mean shifts were 0.32 V off, where 0.25 was allowed and predicting no change gives 0.44. That supports a large change's direction, and not its size. The other quantities are unchecked. Measured with Dy alone, in other stacks: about −0.25 V from a 1 nm cap, of which an unknown share reached the interface (Van Elshocht et al., Journal of Vacuum Science and Technology B 27, 209, 2009).", "limits": "There is no silicon channel, gate metal or fixed charge, and the layer was put at the interface by hand. The potentials have no explicit long-range electrostatics. PET-MAD's energies favour large dipoles more than r²SCAN's do, so it probably exaggerates differences between layers. The slab's free faces can set its gap. The melt's height is fixed by an assumed volume for each oxide, which the added thickness mostly repeats.", "note": "This is one small glass. Its step scatters from glass to glass by 0.6 to 1.2 V, depending on the layer, so only the mean of many is a prediction. A state's shares are as our DFT code divides it among the atoms, and another division would give other shares.", "caution": "Some of these results are doubtful; see the notes after them.", "zero_of_the_shifts": "The blank only adds HfO₂ to HfO₂, which should shift nothing, yet its vacuum step lies 0.26 ± 0.05 V from that of the stack with no layer, for an unknown cause. So the zero of these shifts is unsure by about that much, and those from the blank were mostly more negative than the measured ones.", "threshold_shift_of_all_cells_V": {"mean": -0.403, "standard_error": 0.076, "cells": 128, "mean_from_the_stack_with_no_layer": -0.138}, "r2SCAN": {"vacuum_step_hafnia_less_silica_eV": -1.711, "slab_gap_eV": 4.354, "highest_filled_state_shares": {"Si": 0.03, "O": 0.94, "Hf": 0.0, "Dy": 0.0, "La": 0.02}, "lowest_empty_state_shares": {"Si": 0.0, "O": 0.41, "Hf": 0.56, "Dy": 0.02, "La": 0.0}, "threshold_shift_V": 0.86, "largest_force_left_eV_per_angstrom": 0.077, "dopants": {"Dy": {"effective_coordination_number": 5.11, "oxygen_bond_angstrom": 2.271, "share_of_its_oxygens_on_Si": 0.31, "share_of_its_oxygens_on_Hf": 0.72}, "La": {"effective_coordination_number": 4.96, "oxygen_bond_angstrom": 2.432, "share_of_its_oxygens_on_Si": 0.56, "share_of_its_oxygens_on_Hf": 0.56}}, "Si_O_Si_bridges": 41, "oxygens_on_one_Si": 14, "O_O_bonds": 0}, "structure_from_the_learned_potentials": {"cell_angstrom": [10.5, 10.5, 29.0], "elements": "Si O Si O O O O O O Si O O O O Si Si O Si O Si O O O O Si O Si Si O O Si O O Si Si Si O O O Si O Si O O O Si Si Si Si O O O O O O O O O O O Si Si O O Si O O Si O O O O O O O Hf Hf O O Hf O O O Hf O O Hf O Hf O O Hf O Hf O O Hf Hf O O Hf O O Hf O O O O Hf Hf Hf O O O O O Hf O Hf O O O O O O O O Hf Hf O O O Hf Hf Hf O O O O O O Hf Hf O O Dy O O O Dy O O O Dy O O La O Dy O La O Dy Dy", "tags": "00010100001101010001111001111001111101100101001000011001000111011110001111212111112121212121211111221211212122221112212222211211122122121222122211111111111111111111", "positions_angstrom": [[9.522, 5.212, 6.226], [1.116, 10.161, 7.437], [8.882, 2.516, 6.22], [0.278, 10.273, 15.972], [2.77, 6.05, 5.394], [8.172, 2.87, 12.19], [8.828, 3.955, 5.443], [6.67, 3.954, 8.792], [2.35, 8.626, 5.512], [1.227, 9.735, 5.847], [9.768, 6.948, 10.098], [5.98, 2.361, 10.771], [7.623, 1.512, 5.953], [4.195, 8.346, 9.807], [9.323, 7.994, 6.166], [3.356, 4.467, 8.966], [2.025, 3.406, 5.132], [4.542, 7.228, 8.677], [2.175, 1.933, 7.182], [2.749, 9.15, 9.975], [8.244, 1.032, 10.41], [1.024, 1.815, 9.528], [2.761, 2.417, 11.703], [5.944, 7.46, 7.858], [6.15, 8.318, 6.478], [7.87, 7.158, 14.895], [9.914, 6.732, 11.678], [10.419, 8.137, 9.171], [2.829, 0.058, 9.143], [8.635, 5.38, 7.594], [1.447, 2.0, 5.725], [0.036, 7.336, 14.618], [2.539, 9.405, 11.53], [9.111, 7.822, 14.132], [9.316, 3.802, 11.512], [1.606, 2.849, 10.683], [1.71, 0.561, 5.004], [4.201, 3.112, 9.167], [8.784, 7.668, 12.49], [3.375, 7.465, 5.962], [9.518, 6.581, 5.384], [7.272, 1.655, 11.54], [7.717, 8.217, 6.058], [4.299, 5.752, 9.316], [3.365, 7.484, 7.588], [2.111, 4.739, 6.108], [9.224, 10.238, 15.569], [8.258, 4.146, 8.569], [6.875, 0.624, 7.119], [3.033, 4.495, 7.403], [9.944, 7.774, 7.672], [8.559, 1.197, 15.588], [5.452, 6.965, 12.866], [5.924, 9.937, 6.571], [8.842, 2.826, 7.818], [9.76, 9.53, 9.678], [4.935, 7.755, 5.507], [0.576, 4.932, 6.606], [10.242, 9.147, 5.478], [1.507, 8.223, 9.414], [8.244, 10.108, 9.586], [5.732, 2.701, 9.182], [5.98, 1.523, 8.111], [8.956, 4.194, 10.001], [4.586, 6.143, 13.924], [0.303, 3.183, 11.63], [7.182, 9.182, 10.348], [1.67, 0.915, 8.335], [10.326, 1.927, 5.848], [8.086, 10.448, 7.964], [2.052, 4.248, 9.908], [5.935, 9.226, 14.583], [8.26, 9.32, 16.588], [10.281, 4.025, 17.95], [1.436, 4.78, 23.991], [4.783, 10.463, 18.785], [8.441, 6.225, 22.461], [1.422, 3.952, 19.959], [8.19, 8.809, 19.843], [10.044, 7.764, 19.85], [3.056, 6.852, 14.114], [1.489, 1.406, 20.006], [6.684, 2.389, 21.985], [1.463, 5.304, 18.33], [1.43, 2.336, 23.928], [4.938, 6.413, 20.367], [3.185, 3.632, 23.568], [1.489, 6.759, 20.22], [6.686, 3.639, 23.572], [8.34, 3.663, 19.737], [4.939, 10.03, 23.988], [3.134, 2.718, 19.645], [10.183, 7.632, 21.97], [6.64, 8.043, 16.186], [8.532, 1.231, 20.359], [5.304, 9.382, 17.106], [10.232, 2.703, 19.756], [4.533, 10.392, 15.335], [6.689, 10.359, 22.174], [8.442, 10.037, 23.986], [6.734, 2.444, 19.915], [3.189, 5.103, 22.176], [5.235, 3.517, 19.168], [6.649, 7.513, 19.9], [10.186, 10.358, 22.164], [2.879, 9.141, 15.859], [3.184, 2.382, 21.98], [8.386, 6.354, 20.314], [4.939, 0.973, 22.466], [10.189, 8.886, 23.554], [1.437, 0.97, 22.453], [10.178, 2.386, 21.974], [2.984, 3.911, 17.943], [6.474, 0.721, 12.575], [10.168, 3.775, 15.036], [8.437, 2.344, 23.937], [4.939, 6.221, 22.464], [5.206, 8.915, 19.978], [3.191, 8.884, 23.558], [6.699, 7.637, 21.979], [3.193, 7.63, 21.975], [3.191, 10.355, 22.167], [4.933, 4.782, 23.996], [10.231, 6.575, 18.285], [2.956, 9.418, 18.939], [1.439, 7.589, 23.923], [4.824, 1.276, 20.384], [3.377, 7.712, 19.899], [3.166, 7.196, 16.235], [8.449, 7.593, 23.936], [6.688, 5.11, 22.182], [6.553, 1.078, 18.412], [8.437, 0.977, 22.459], [1.438, 6.216, 22.457], [9.232, 2.868, 16.43], [4.932, 2.339, 23.941], [7.498, 3.766, 16.896], [4.944, 7.59, 23.934], [8.438, 4.787, 23.992], [10.188, 5.103, 22.172], [0.051, 9.412, 18.943], [6.694, 8.887, 23.564], [10.185, 3.633, 23.564], [1.44, 10.03, 23.978], [5.042, 6.582, 15.584], [8.418, 5.302, 18.284], [4.946, 1.847, 15.379], [1.747, 5.809, 16.278], [6.856, 6.956, 17.928], [8.538, 10.45, 18.56], [0.882, 6.98, 12.228], [9.061, 9.48, 14.117], [3.512, 1.38, 17.99], [6.553, 8.792, 12.392], [3.523, 0.29, 13.707], [4.4, 4.529, 13.852], [1.765, 9.021, 13.506], [3.17, 6.707, 18.182], [5.034, 3.306, 16.989], [9.464, 5.244, 12.261], [1.05, 5.225, 14.057], [10.022, 1.565, 18.03], [4.425, 2.189, 13.008], [1.429, 0.135, 17.881]]}, "structure_after_r2SCAN": {"cell_angstrom": [10.5, 10.5, 29.0], "elements": "Si O Si O O O O O O Si O O O O Si Si O Si O Si O O O O Si O Si Si O O Si O O Si Si Si O O O Si O Si O O O Si Si Si Si O O O O O O O O O O O Si Si O O Si O O Si O O O O O O O Hf Hf O O Hf O O O Hf O O Hf O Hf O O Hf O Hf O O Hf Hf O O Hf O O Hf O O O O Hf Hf Hf O O O O O Hf O Hf O O O O O O O O Hf Hf O O O Hf Hf Hf O O O O O O Hf Hf O O Dy O O O Dy O O O Dy O O La O Dy O La O Dy Dy", "tags": "00010100001101010001111001111001111101100101001000011001000111011110001111212111112121212121211111221211212122221112212222211211122122121222122211111111111111111111", "positions_angstrom": [[9.522, 5.212, 6.226], [1.116, 10.161, 7.437], [8.882, 2.516, 6.22], [0.598, 10.362, 15.79], [2.77, 6.05, 5.394], [8.209, 2.908, 12.178], [8.828, 3.955, 5.443], [6.67, 3.954, 8.792], [2.35, 8.626, 5.512], [1.227, 9.735, 5.847], [9.874, 6.926, 10.057], [6.024, 2.344, 10.769], [7.623, 1.512, 5.953], [4.208, 8.356, 9.799], [9.323, 7.994, 6.166], [3.363, 4.47, 8.963], [2.025, 3.406, 5.132], [4.542, 7.228, 8.677], [2.175, 1.933, 7.182], [2.782, 9.185, 9.935], [8.319, 1.059, 10.375], [1.064, 1.799, 9.553], [2.808, 2.498, 11.722], [5.944, 7.46, 7.858], [6.15, 8.318, 6.478], [8.146, 7.269, 14.796], [10.096, 6.702, 11.623], [10.469, 8.148, 9.148], [2.882, 0.076, 9.081], [8.635, 5.38, 7.594], [1.447, 2.0, 5.725], [0.329, 7.442, 14.525], [2.525, 9.523, 11.468], [9.401, 7.911, 14.042], [9.364, 3.829, 11.501], [1.638, 2.858, 10.687], [1.71, 0.561, 5.004], [4.211, 3.117, 9.184], [9.053, 7.737, 12.419], [3.375, 7.465, 5.962], [9.518, 6.581, 5.384], [7.359, 1.667, 11.517], [7.717, 8.217, 6.058], [4.303, 5.753, 9.317], [3.365, 7.484, 7.588], [2.111, 4.739, 6.108], [9.529, 10.337, 15.442], [8.258, 4.146, 8.569], [6.875, 0.624, 7.119], [3.033, 4.495, 7.403], [9.944, 7.774, 7.672], [8.893, 1.304, 15.562], [5.76, 6.936, 12.765], [5.924, 9.937, 6.571], [8.842, 2.826, 7.818], [9.82, 9.544, 9.661], [4.935, 7.755, 5.507], [0.576, 4.932, 6.606], [10.242, 9.147, 5.478], [1.555, 8.245, 9.375], [8.307, 10.126, 9.564], [5.74, 2.699, 9.182], [5.98, 1.523, 8.111], [8.975, 4.201, 9.992], [4.817, 6.24, 13.836], [0.325, 3.158, 11.613], [7.254, 9.194, 10.312], [1.67, 0.915, 8.335], [10.326, 1.927, 5.848], [8.086, 10.448, 7.964], [2.055, 4.256, 9.9], [6.139, 9.266, 14.48], [8.586, 9.413, 16.466], [10.646, 4.223, 17.786], [1.823, 5.042, 23.829], [5.159, 10.682, 18.647], [8.828, 6.488, 22.299], [1.797, 4.169, 19.807], [8.571, 9.031, 19.639], [10.42, 7.983, 19.683], [3.361, 7.09, 14.0], [1.873, 1.624, 19.855], [7.071, 2.652, 21.823], [1.819, 5.505, 18.183], [1.816, 2.599, 23.766], [5.315, 6.642, 20.21], [3.572, 3.895, 23.405], [1.86, 6.988, 20.082], [7.073, 3.902, 23.41], [8.722, 3.882, 19.57], [5.326, 10.293, 23.826], [3.513, 2.932, 19.475], [10.57, 7.894, 21.808], [6.936, 8.18, 16.08], [8.924, 1.455, 20.184], [5.67, 9.583, 16.984], [10.623, 2.909, 19.593], [4.831, 10.546, 15.223], [7.076, 10.622, 22.012], [8.829, 10.3, 23.823], [7.119, 2.664, 19.741], [3.576, 5.366, 22.014], [5.621, 3.722, 18.977], [7.032, 7.739, 19.745], [10.572, 10.621, 22.002], [3.185, 9.34, 15.837], [3.571, 2.645, 21.818], [8.764, 6.581, 20.154], [5.326, 1.236, 22.303], [10.576, 9.148, 23.392], [1.824, 1.233, 22.291], [10.565, 2.648, 21.812], [3.357, 4.12, 17.789], [6.617, 0.719, 12.567], [10.595, 3.81, 14.883], [8.824, 2.606, 23.775], [5.326, 6.484, 22.302], [5.586, 9.139, 19.833], [3.577, 9.147, 23.396], [7.086, 7.9, 21.817], [3.579, 7.893, 21.813], [3.578, 10.618, 22.005], [5.32, 5.045, 23.834], [10.599, 6.778, 18.134], [3.335, 9.646, 18.817], [1.825, 7.852, 23.761], [5.212, 1.515, 20.228], [3.753, 7.934, 19.747], [3.478, 7.366, 16.111], [8.836, 7.856, 23.774], [7.075, 5.372, 22.02], [6.938, 1.279, 18.259], [8.824, 1.24, 22.297], [1.825, 6.479, 22.295], [9.602, 3.028, 16.295], [5.319, 2.602, 23.779], [7.868, 3.952, 16.739], [5.331, 7.852, 23.772], [8.825, 5.05, 23.83], [10.575, 5.366, 22.009], [0.441, 9.62, 18.773], [7.081, 9.15, 23.402], [10.571, 3.896, 23.401], [1.827, 10.293, 23.816], [5.322, 6.63, 15.48], [8.783, 5.507, 18.113], [5.207, 2.012, 15.216], [2.078, 5.983, 16.142], [7.178, 7.108, 17.8], [8.927, 10.676, 18.366], [1.09, 6.877, 12.126], [9.343, 9.578, 13.994], [3.891, 1.594, 17.834], [6.829, 8.779, 12.37], [3.736, 0.405, 13.64], [4.442, 4.651, 13.772], [1.937, 9.217, 13.507], [3.51, 6.911, 18.045], [5.374, 3.525, 16.796], [9.549, 5.267, 12.233], [1.455, 5.308, 13.903], [10.452, 1.757, 17.867], [4.575, 2.302, 12.907], [1.821, 0.308, 17.686]]}, "notes_on_the_results": {"known_limit": "Where our DFT code holds a lanthanide's 4f shell in the core, it uses pslibrary's PAW files with an added f projector. That projector was set by agreement with VASP, so a repeat in VASP isn't wholly independent. "}, "run_times": ["melt and quench of 2 cells with the learned potential PET-MAD, 64 runs (164 atoms): 2,496 to 7,906 s each on 4 vCPUs (AMD EPYC, Intel Xeon).", "r²SCAN relaxation in our DFT code, 128 runs (164 atoms): 144 to 1,318 s each on 16 vCPUs (AMD EPYC, Intel Xeon).", "HSE06 single point in our DFT code, 4 runs (164 atoms): 440 to 667 s each on 16 vCPUs (AMD EPYC)."]}